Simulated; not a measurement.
{"property": "formation energy and charge levels of a defect in a 2D semiconductor or insulator", "host": "monolayer SnS₂ (1T)", "formula": "SnS2", "defect": "Mo on a site of S", "symbol": "Mo_S", "series": ["Atoms on a site of S, in monolayer SnS₂, with what is put in changing", "Monolayers with Mo on the site of an anion, with the host changing"], "method": "Plane-wave PAW DFT in our DFT code, on a free-standing monolayer that repeats only in its plane, with no symmetry and no vibrations. r²SCAN+rVV10 made 107 rough relaxations in a cell of 36 sites at one k-point, from different sites, remade bonds, random moves and net spins, and from the lowest neutral shapes among 120 relaxations in a learned potential. The search had no starts from the learned potential PET-MAD. In 3,051 other cases its starts gave a neutral form over 0.1 eV (4% of a typical gap) below the other first starts' in 1.0%, and such a form of another defect in 2.4%. That test covered only neutral states. r²SCAN+rVV10 relaxed the lowest few at each charge in the main cell of 108 sites at Γ, and HSE06, which has no dispersion here, relaxed the lowest few of those, and each charge's shape at the next. r²SCAN+rVV10 also tried HSE06's lowest. rev-vdW-DF2 relaxed only r²SCAN+rVV10's lowest, or failing that HSE06's. Each of these three functionals has its own lattice, which is held. Forces were brought under 0.025 eV/Å. The charges from −2 to +2 were tried. The screened hybrid is a single point on HSE06's structure. It is r²SCAN with a share of exact exchange that follows the sheet's calculated screening, from 13% at short range to 100% at long range. Spin–orbit coupling is only in the values that name it, which are single points with any moment along the normal. Each listed charge's lowest state in the main cell was tested by our DFT code's search for lower electronic states. A charged cell is corrected to a lone defect by our own form of the dielectric-slab correction (after Komsa and others, Phys. Rev. X 4, 031044), with r²SCAN+rVV10's static polarisabilities and the far atoms' potentials.", "lab_check_and_known_error": "This kind missed its lab check for levels, sites and ionisation energies, and passed it for the type of doping. The levels were measured by tunnelling in Mo and W dichalcogenides on substrates, while these sheets are free, and are themselves uncertain by 0.1 to 0.35 eV. With spin–orbit shifts added, HSE06's one-electron levels missed 21 measured depths by 0.30 eV on average (14% of the gap, against a mark of 10%), mostly by being shallower, and ordered 87% of clearly different pairs rightly. Its charge transition levels missed 12 by 0.29 eV (15%), the screened hybrid's by 0.27 (14%), and both ordered only 55% rightly. HSE06 had the measured type of doping in 24 of 26 cases, and the site, shape or spin in 10 of 14, some of them measured on thicker crystals, and two hosts' ionisation energies missed by 3% on average. Before doubtful measurements were set aside those were 25 of 29, 10 of 15 and, for three hosts, 6%. No formation energy was checked against a measurement. In r²SCAN+rVV10, and mostly in Mo and W dichalcogenides, a cell about twice as large moved formation energies and levels by 0.02 eV on average (under 1% of the mean energy or gap), though a shallow carrier's can move by 0.2. In that functional VASP repeated 49 formation energies to 0.02 eV on average (0.7% of their mean size), and 99 levels to under 0.01 eV (0.3% of the gap). In 59 cases from across this kind, a search with three times the starts found an HSE06 state that was over 0.1 eV lower (4% of a typical gap) at 10 of 195 charges, by up to 0.85 eV, though at none in a Mo or W dichalcogenide.", "definitions": "A defect counts as named while its guests stay near their sites and no other atom leaves its own by most of a bond. Other defects of the same atoms, such as swaps, weren't searched in full. Charge transition levels are thermodynamic, between the lowest shapes and spins found at each charge, and include the weakly screened energy of charging a sheet in vacuum. Of the band gaps, only the screened hybrid's and G₀W₀'s have that energy too, so a level just beyond another method's edge (a negative depth) can be inside a free sheet's gap. The screened hybrid's depths can be a few tenths of an eV too large, as its gap is mostly wider than G₀W₀'s and lacks spin–orbit coupling. A substrate or a dielectric would narrow the gap, and make donors and acceptors shallower. A carrier spreads over the cell if its mean weight on the outer half of the atoms is over 60% of that on all. A charge that is only such a carrier isn't counted, and a method that doesn't hold a charge has no value for its levels. A defect that is positive at mid-gap acts as a donor, and one that is negative as an acceptor, while a neutral one may still be a deep trap. There two charges are given where a level lies within 0.1 eV, and a neutral defect's spread carrier counts as given up. The screening length is 2π times the in-plane polarisability. One-electron levels are Kohn–Sham eigenvalues above that method's valence band, aligned by the far atoms with no charge correction. They're among the ten bands on either side of the last filled one, less those that spread over the cell. Without spin or spin–orbit coupling each holds two electrons. HSE06's solid reservoirs have r²SCAN+rVV10's cells, which are scaled to its own minimum unless they hold layers, chains or molecules. In a limit that is rich in one of the host's elements, the monolayer sets the other's, and no further compound is considered. A method in which the monolayer is unstable against its elements has no such limits. Heights count from the bent sheet, and nearest atoms are in Å from the defect's middle, with z along the normal. Moments are Hirshfeld's. A small v is a vacancy.", "notes": ["In HSE06 and r²SCAN+rVV10 neutral Mo_S is metastable, since the same atoms are lower as another defect, which is described at the end. No barrier between them was calculated, and no other neutral value is of that form.", "Mo_S(+2) fits the model of its charge poorly, so its correction is less sure.", "Mo_S(0) is counted, in r²SCAN+rVV10 and the runs that start from it, with another shape. There: One S lies 0.20 Å beyond the sheet's outer plane of atoms, bridging two atoms, with 1 Mo at 2.35 Å and 2 Sn at 2.46 and 2.88 Å. One Mo lies 0.27 Å beyond the sheet's outer plane of atoms, in a hollow, with 3 S at 2.30, 2.35 and 2.45 Å and 2 Sn at 2.65 and 3.31 Å. A site of S is empty, and around it Sn–Sn is 3.62 (×2) and 3.70 Å, against 3.66 Å in the perfect sheet. A site of S is empty, and around it Sn–Sn is 3.76, 3.93 and 3.96 Å, against 3.66 Å in the perfect sheet. Those two sites are 3.65 Å apart, in one plane of atoms. Of the host's atoms, these have drawn apart: S–Sn from 2.57 to 3.07 Å, S–Sn from 2.57 to 3.32 Å and S–Sn from 2.57 to 3.46 Å. The sheet bends by 0.3 Å across the cell.", "At the charge 0 the atoms ended as another defect than HSE06's, or didn't settle, in rev-vdW-DF2, so those values are left out.", "In HSE06 the level to the charge -2 lies well inside the conduction band, and isn't listed.", "The charge +3 wasn't tried, and may be stable too."], "host_values": {"lattice_constants_Å": {"HSE06": [3.66], "r²SCAN+rVV10": [3.655], "rev-vdW-DF2": [3.683]}, "bonds_in_HSE06_Å": {"Sn–S": [2.56]}, "band_gap_eV": {"HSE06": 2.52, "screened hybrid": 3.58, "r²SCAN+rVV10": 1.95, "rev-vdW-DF2": 1.48, "r²SCAN+rVV10 with spin–orbit coupling": 1.96, "G₀W₀ from r²SCAN, on HSE06's structure": 3.38}, "valence_band_from_the_vacuum_eV": {"HSE06": -7.44, "screened hybrid": -8.03, "r²SCAN+rVV10": -7.11, "rev-vdW-DF2": -6.95, "r²SCAN+rVV10 with spin–orbit coupling": -7.11}, "static_screening_length_in_r²SCAN+rVV10_Å": 46.2, "carriers_trapped_by_the_perfect_sheet": {"about": "In the same cells and methods, the sheet with no defect was searched for a pair of holes or of electrons that traps itself, from joined atoms and broken bonds, and in HSE06 for a single carrier, from a few distortions. A positive depth means that they are lower trapped than in the band, and a negative one that the state is metastable. No barrier to trapping was calculated, and none of this was checked against a measurement.", "states": [{"carriers": "two holes", "structure_in_HSE06": "Of the host's atoms, these have drawn together: S–S from 3.66 to 2.11 Å. Of the host's atoms, these have drawn apart: S–Sn from 2.56 to 3.73 Å and S–Sn from 2.56 to 3.74 Å. The sheet bends by 0.2 Å across the cell.", "transition": "(+2/0)", "above_the_valence_band_eV": {"HSE06": 0.08, "screened hybrid": 0.51, "r²SCAN+rVV10": -0.37}}]}, "formation_energy_eV_per_formula_unit": {"HSE06": -1.36, "r²SCAN+rVV10": -1.38, "rev-vdW-DF2": -1.11}}, "formation_energy_when_neutral_eV": {"caution": "Some of these results are doubtful; see the notes after them.", "from bcc Mo and α-S": {"HSE06": 3.32, "r²SCAN+rVV10": 3.82}, "on the two limits": "They are lower bounds, since a guest's own compounds with the host's elements may form first, which can raise them by several eV.", "Sn-rich, with Mo from bcc Mo": {"HSE06": 2.64, "r²SCAN+rVV10": 3.13}, "S-rich, with Mo from bcc Mo": {"HSE06": 3.32, "r²SCAN+rVV10": 3.82}, "notes_on_the_results": {"caution": ["At the charge 0, r²SCAN+rVV10 has another shape or spin than HSE06, and rev-vdW-DF2 starts from that. At the charge 0 the same atoms were 1.5 eV lower as another defect, in HSE06, which isn't counted."]}}, "charge_with_the_Fermi_level_at_mid_gap": {"HSE06": "+1", "screened hybrid": "+1", "r²SCAN+rVV10": "+1"}, "charges_stable_within_the_gap": {"HSE06": [2, 1, 0, -1], "screened hybrid": [2, 1, 0, -1]}, "charge_transition_levels": [{"transition": "(+2/+1)", "caution": "Some of these results are doubtful; see the notes after them.", "from_the_vacuum_eV": {"HSE06": -7.03, "screened hybrid": -7.19, "r²SCAN+rVV10": -7.12, "rev-vdW-DF2": -6.89, "r²SCAN+rVV10 with spin–orbit coupling": -7.11}, "above_the_valence_band_eV": {"HSE06": 0.41, "screened hybrid": 0.83, "r²SCAN+rVV10": 0.0, "rev-vdW-DF2": 0.06, "r²SCAN+rVV10 with spin–orbit coupling": 0.0}, "below_the_conduction_band_eV": {"HSE06": 2.11, "screened hybrid": 2.75, "r²SCAN+rVV10": 1.96, "rev-vdW-DF2": 1.43, "r²SCAN+rVV10 with spin–orbit coupling": 1.96}, "notes_on_the_results": {"caution": ["At the charge +2 the same atoms were 1.0 eV lower as another defect, in r²SCAN+rVV10's rough search, which isn't counted."]}}, {"transition": "(+1/0)", "caution": "Some of these results are doubtful; see the notes after them.", "from_the_vacuum_eV": {"HSE06": -5.87, "screened hybrid": -5.88, "r²SCAN+rVV10": -5.94, "r²SCAN+rVV10 with spin–orbit coupling": -5.93}, "above_the_valence_band_eV": {"HSE06": 1.57, "screened hybrid": 2.14, "r²SCAN+rVV10": 1.18, "r²SCAN+rVV10 with spin–orbit coupling": 1.18}, "below_the_conduction_band_eV": {"HSE06": 0.96, "screened hybrid": 1.44, "r²SCAN+rVV10": 0.78, "r²SCAN+rVV10 with spin–orbit coupling": 0.78}, "notes_on_the_results": {"caution": ["At the charge 0, r²SCAN+rVV10 has another shape or spin than HSE06, and rev-vdW-DF2 starts from that. At the charge 0 the same atoms were 1.5 eV lower as another defect, in HSE06, which isn't counted."]}}, {"transition": "(0/-1)", "caution": "Some of these results are doubtful; see the notes after them.", "from_the_vacuum_eV": {"HSE06": -5.11, "screened hybrid": -5.28, "r²SCAN+rVV10": -5.23, "r²SCAN+rVV10 with spin–orbit coupling": -5.23}, "above_the_valence_band_eV": {"HSE06": 2.33, "screened hybrid": 2.74, "r²SCAN+rVV10": 1.88, "r²SCAN+rVV10 with spin–orbit coupling": 1.88}, "below_the_conduction_band_eV": {"HSE06": 0.19, "screened hybrid": 0.84, "r²SCAN+rVV10": 0.07, "r²SCAN+rVV10 with spin–orbit coupling": 0.07}, "notes_on_the_results": {"caution": ["At the charge 0, r²SCAN+rVV10 has another shape or spin than HSE06, and rev-vdW-DF2 starts from that. At the charge 0 the same atoms were 1.5 eV lower as another defect, in HSE06, which isn't counted. At the charge -1 the same atoms were 0.9 eV lower as another defect, in r²SCAN+rVV10's rough search, which isn't counted."]}}], "agreement_of_the_methods": "HSE06 and r²SCAN+rVV10 agree on the sign of the formation energy from the elements, and span 0.50 eV, or 13% of the largest. HSE06, screened hybrid and r²SCAN+rVV10 agree on its charge at mid-gap. From the vacuum, the 4 functionals' (+2/+1) levels span 0.30 eV, or 12% of HSE06's gap. From the vacuum, the 3 functionals' (+1/0) levels span 0.07 eV, or 3% of HSE06's gap. From the vacuum, the 3 functionals' (0/-1) levels span 0.17 eV, or 7% of HSE06's gap.", "states": [{"charge": 2, "method": "HSE06", "net_spin_μB": 2, "structure": "One S lies 0.11 Å outwards and 1.36 Å sideways from a site of S, with 2 Sn at 2.46 and 2.69 Å and 1 Mo at 2.48 Å. From it, that site's other neighbours are 1 Sn at 4.10 Å. One Sn lies 1.40 Å along the normal and 0.60 Å sideways from a site of Sn, with 4 S at 2.33, 2.38, 2.50 and 2.88 Å and 1 Mo at 2.65 Å. From it, that site's other neighbours are 1 S at 3.82 Å. One Mo lies 0.91 Å along the normal and 0.69 Å sideways from a site of Sn, with 4 S at 2.39, 2.46, 2.48 and 2.51 Å and 4 Sn at 2.65, 3.17, 3.41 and 3.47 Å. A site of S is empty, and around it Sn–Sn is 3.70 Å, against 3.66 Å in the perfect sheet. Of the host's atoms, these have drawn apart: S–Sn from 2.56 to 3.27 Å. The sheet bends by 0.3 Å across the cell.", "largest_moments_μB": ["Mo 1.72"], "Bader_charges_e": ["S -0.80", "Sn +1.38", "Mo +1.07"], "one_electron_levels_in_the_gap_eV": {"HSE06": ["0.07: up, filled, 55% on S, 35% on Mo, 10% on Sn", "0.12: up, filled, 57% on S, 35% on Mo, 8% on Sn", "0.16: up, filled, 63% on S, 29% on Mo, 8% on Sn", "0.33: up, filled, 70% on S, 22% on Sn, 9% on Mo", "0.39: down, filled, 66% on S, 25% on Sn, 9% on Mo", "0.53: down, filled, 51% on S, 33% on Mo, 16% on Sn", "2.16: down, empty, 49% on S, 29% on Sn, 22% on Mo"], "r²SCAN+rVV10 with spin–orbit coupling": ["0.08: filled", "0.22 (×2): filled", "0.30: filled", "0.34: filled", "0.47: filled", "1.54: empty", "1.87: empty"]}, "charge_correction_eV": 2.48, "nearest_atoms": ["S -1.36 0.79 1.45", "Sn 1.90 -0.63 -1.63", "Mo 0.72 -0.34 0.72", "S 2.97 -1.31 0.96", "Sn -0.34 -3.27 0.14", "S 1.79 -2.86 -2.31", "S -0.28 0.57 -1.40", "S 3.65 0.93 -2.06", "S 1.63 1.79 1.30", "Sn -2.57 -0.36 -0.37", "Sn -0.30 2.85 0.09", "Sn -4.35 3.01 -0.27", "S -2.21 3.74 -1.33", "S -4.16 -1.30 1.33", "Sn 3.30 -3.58 -0.31", "S -2.26 -4.39 1.45", "Sn 5.18 -0.31 -0.24", "S -4.12 4.88 1.40", "S -0.42 4.91 1.51", "S -5.87 1.84 1.34", "Sn 3.33 2.91 -0.26", "S 5.20 -2.44 -1.60", "S 1.62 -4.52 1.35", "S -4.23 0.87 -1.63", "S -2.40 -2.40 -1.61"], "next_states_found": [{"higher_by_eV": {"HSE06": 0.01}, "net_spin_μB": 2, "structure": "One Sn lies 1.56 Å along the normal and 0.64 Å sideways from a site of Sn, with 4 S at 2.34, 2.38 (×2) and 2.51 Å and 1 Mo at 3.08 Å. From it, that site's other neighbours are 1 S at 3.96 Å. One Mo lies 0.60 Å inwards and 1.22 Å sideways from a site of S, with 4 S at 2.40, 2.50 (×2) and 2.55 Å and 4 Sn at 2.74, 3.08, 3.16 and 3.40 Å. Around a taken site of Sn, S–S has closed from 3.66 to 3.17 Å. Those two sites are 2.56 Å apart. Of the host's atoms, these have drawn apart: S–Sn from 2.56 to 3.13 Å, S–Sn from 2.56 to 3.18 Å, S–Sn from 2.56 to 3.21 Å and S–Sn from 2.56 to 3.45 Å. The sheet bends by 0.4 Å across the cell."}]}, {"charge": 1, "method": "HSE06", "net_spin_μB": 3, "structure": "One S lies 0.08 Å outwards and 1.30 Å sideways from a site of S, with 2 Sn at 2.44 and 2.61 Å and 1 Mo at 2.57 Å. From it, that site's other neighbours are 1 Sn at 3.99 Å. One Mo lies 0.20 Å beyond the sheet's outer plane of atoms, in a hollow, with 3 S at 2.39, 2.45 and 2.57 Å and 2 Sn at 2.64 and 3.23 Å. A site of S is empty, and around it Sn–Sn is 3.67, 3.76 and 3.79 Å, against 3.66 Å in the perfect sheet. Those two sites are 3.66 Å apart, in one plane of atoms. Of the host's atoms, these have drawn apart: S–Sn from 2.56 to 3.05 Å, S–Sn from 2.56 to 3.22 Å and S–Sn from 2.56 to 3.44 Å. The sheet bends by 0.3 Å across the cell.", "largest_moments_μB": ["Mo 2.59", "S 0.07", "S 0.06"], "Bader_charges_e": ["S -0.87", "Mo +0.96"], "one_electron_levels_in_the_gap_eV": {"HSE06": ["0.08: up, filled, 76% on S, 16% on Mo, 8% on Sn", "0.28: up, filled, 58% on S, 34% on Mo, 8% on Sn", "0.38: up, filled, 51% on S, 44% on Mo, 5% on Sn", "0.63: up, filled, 57% on S, 22% on Mo, 21% on Sn", "0.28: down, filled, 56% on S, 25% on Mo, 20% on Sn", "0.51: down, filled, 66% on S, 26% on Sn, 8% on Mo", "2.30: down, empty, 57% on S, 30% on Sn, 13% on Mo"], "r²SCAN+rVV10 with spin–orbit coupling": ["0.16: filled", "0.20: filled", "0.38: filled", "0.48: filled", "0.54: filled", "0.68: filled", "1.71: empty"]}, "charge_correction_eV": 0.65, "nearest_atoms": ["S 0.82 0.21 1.25", "Mo -1.37 -1.11 1.39", "Sn -3.25 1.31 0.40", "S 0.24 -2.88 1.37", "Sn 0.34 1.61 -0.69", "S -3.32 -2.60 1.36", "Sn 1.92 -1.70 -0.14", "Sn -1.64 -1.58 -1.20", "Sn 4.17 1.66 -0.38", "S 0.35 3.54 1.17", "S 0.43 -0.60 -2.11", "S 3.81 -0.55 -1.45", "S 3.80 -2.62 1.38", "S 5.68 0.54 1.33", "S 3.91 3.54 1.24", "S -3.26 3.65 1.56", "S -1.63 2.58 -1.61", "S -5.36 0.30 1.58", "S 2.27 2.63 -1.76"], "next_states_found": [{"higher_by_eV": {"HSE06": 0.0}, "net_spin_μB": 3, "structure": "One Sn lies 1.26 Å along the normal and 0.13 Å sideways from a site of Sn, with 3 S at 2.40, 2.45 and 2.47 Å and 1 Mo at 2.67 Å. From it, that site's other neighbours are 2 S at 3.33 and 3.71 Å. One S lies 1.00 Å from the sheet's middle plane, in a hollow, with 2 Sn at 2.48 and 2.54 Å and 1 Mo at 2.52 Å. One Sn lies 1.21 Å along the normal and 0.15 Å sideways from a site of Sn, with 4 S at 2.37, 2.41 (×2) and 2.48 Å. From it, that site's other neighbours are 1 S at 3.50 Å. One Mo lies 1.35 Å from the sheet's middle plane, in a hollow, with 3 S at 2.40, 2.44 and 2.52 Å and 2 Sn at 2.67 and 3.13 Å. A site of S is empty. A site of S is empty, and around it Sn–Sn is 4.06 Å, against 3.66 Å in the perfect sheet. Of the host's atoms, these have drawn apart: S–Sn from 2.56 to 3.10 Å and S–Sn from 2.56 to 3.86 Å. The sheet bends by 0.3 Å across the cell."}, {"higher_by_eV": {"HSE06": 0.41}, "net_spin_μB": 1, "structure": "One S lies 0.30 Å beyond the sheet's outer plane of atoms, bridging two atoms, with 1 Mo at 2.32 Å and 1 Sn at 2.44 Å. One Sn lies 1.47 Å along the normal and 0.60 Å sideways from a site of Sn, with 3 S at 2.33, 2.39 and 2.47 Å and 1 Mo at 2.66 Å. From it, that site's other neighbours are 2 S at 2.95 and 3.81 Å. One Mo lies 0.93 Å along the normal and 0.56 Å sideways from a site of Sn, with 4 S at 2.30, 2.32, 2.44 and 2.46 Å and 2 Sn at 2.66 and 3.17 Å. A site of S is empty, and around it Sn–Sn is 3.67 Å, against 3.66 Å in the perfect sheet. A site of S is empty, and around it Sn–Sn is 3.90, 3.97 and 4.00 Å, against 3.66 Å in the perfect sheet. Of the host's atoms, these have drawn apart: S–Sn from 2.56 to 3.30 Å. The sheet bends by 0.2 Å across the cell."}]}, {"charge": 0, "method": "HSE06", "net_spin_μB": 2, "structure": "One Sn lies 1.13 Å along the normal and 0.13 Å sideways from a site of Sn, with 3 S at 2.41, 2.45 and 2.47 Å and 1 Mo at 2.66 Å. From it, that site's other neighbours are 2 S at 3.33 and 3.57 Å. One S lies 1.31 Å from the sheet's middle plane, bridging two atoms, with 1 Mo at 2.36 Å and 2 Sn at 2.44 and 2.82 Å. One Mo lies 0.04 Å beyond the sheet's outer plane of atoms, in a hollow, with 3 S at 2.32, 2.36 and 2.46 Å and 2 Sn at 2.66 and 3.16 Å. A site of S is empty, and around it Sn–Sn is 3.83 Å, against 3.66 Å in the perfect sheet. A site of S is empty, and around it Sn–Sn is 3.87 and 4.00 (×2) Å, against 3.66 Å in the perfect sheet. Of the host's atoms, these have drawn apart: S–Sn from 2.56 to 3.10 Å, S–Sn from 2.56 to 3.45 Å and S–Sn from 2.56 to 3.69 Å. The sheet bends by 0.3 Å across the cell.", "largest_moments_μB": ["Mo 2.15", "Sn -0.13", "S -0.07", "S 0.07"], "Bader_charges_e": ["Sn +1.22", "S -0.83", "Mo +0.99"], "one_electron_levels_in_the_gap_eV": {"HSE06": ["0.11: up, filled, 88% on S, 8% on Sn", "0.18: up, filled, 86% on S, 7% on Mo, 7% on Sn", "0.30: up, filled, 57% on S, 32% on Mo, 12% on Sn", "0.55: up, filled, 47% on S, 38% on Mo, 14% on Sn", "0.70: up, filled, 52% on S, 35% on Mo, 14% on Sn", "0.83: up, filled, 57% on S, 31% on Mo, 13% on Sn", "0.22: down, filled, 91% on S, 7% on Sn", "0.26: down, filled, 60% on S, 21% on Mo, 19% on Sn", "0.61: down, filled, 68% on S, 26% on Sn, 7% on Mo", "1.26: down, filled, 57% on S, 30% on Sn, 13% on Mo"], "r²SCAN+rVV10 with spin–orbit coupling": ["0.08 (×3): filled", "0.11: filled", "0.19: filled", "0.39: filled", "0.63: filled", "0.67: filled", "0.87: filled", "0.97: filled", "1.08: filled"]}, "nearest_atoms": ["Sn -1.20 -1.30 -1.35", "S 0.80 0.65 1.03", "Mo -1.03 -0.82 1.26", "Sn -2.84 1.59 0.30", "S 0.49 -2.55 1.53", "S -3.34 -0.41 -2.02", "Sn 0.69 1.64 -1.19", "S 0.59 -0.27 -2.67", "S -2.98 -2.33 1.28", "S -1.12 -3.72 -1.78", "Sn 2.51 -1.45 0.26", "Sn 4.61 1.90 -0.39", "S 0.79 3.96 1.36", "S 4.31 -0.31 -1.41", "S 4.36 3.76 1.26", "S -2.85 3.88 1.57", "S 6.16 0.81 1.33", "Sn -2.98 -4.52 -0.11", "Sn 0.68 -4.56 -0.08", "Sn -4.82 -1.37 -0.19", "S 4.48 -2.45 1.55", "S -1.23 2.98 -1.63", "S -4.95 0.56 1.49", "S 2.68 2.90 -1.75"], "next_states_found": [{"higher_by_eV": {"HSE06": 0.32}, "net_spin_μB": 2, "structure": "One Sn lies 1.55 Å along the normal and 0.41 Å sideways from a site of Sn, with 3 S at 2.35, 2.39 and 2.46 Å and 1 Mo at 2.60 Å. From it, that site's other neighbours are 2 S at 3.02 and 3.78 Å. One Mo lies 0.70 Å along the normal and 0.87 Å sideways from a site of Sn, with 3 S at 2.43, 2.48 and 2.54 Å and 3 Sn at 2.60, 2.86 and 3.01 Å. A site of S is empty, and around it Sn–Sn is 3.41 Å, against 3.66 Å in the perfect sheet. Those two sites are 2.56 Å apart. Of the host's atoms, these have drawn apart: S–Sn from 2.56 to 3.36 Å. The sheet bends by 0.4 Å across the cell."}, {"higher_by_eV": {"HSE06": 0.52}, "net_spin_μB": 2, "structure": "One Mo lies 0.10 Å outwards and 1.38 Å sideways from a site of S, with 2 S at 2.37 and 2.40 Å and 3 Sn at 2.63, 3.10 and 3.25 Å. Of the host's atoms, these have drawn apart: S–Sn from 2.56 to 3.03 Å, S–Sn from 2.56 to 3.18 Å and S–Sn from 2.56 to 3.33 Å. The sheet bends by 0.3 Å across the cell."}]}, {"charge": -1, "method": "HSE06", "net_spin_μB": 3, "structure": "One Sn lies 1.19 Å along the normal and 0.14 Å sideways from a site of Sn, with 3 S at 2.42 (×2) and 2.47 Å and 1 Mo at 2.62 Å. From it, that site's other neighbours are 2 S at 3.32 Å. One Mo lies 0.12 Å inwards and 1.31 Å sideways from a site of S, with 2 S at 2.44 Å and 3 Sn at 2.62 and 3.01 (×2) Å. Those two sites are 2.57 Å apart. Of the host's atoms, these have drawn apart: S–Sn from 2.56 to 3.06 Å and S–Sn from 2.56 to 3.07 Å. The sheet bends by 0.2 Å across the cell.", "largest_moments_μB": ["Mo 2.65", "S 0.07", "S 0.07"], "Bader_charges_e": ["Sn +1.27", "Mo +0.78"], "one_electron_levels_in_the_gap_eV": {"HSE06": ["0.02: up, filled, 65% on S, 23% on Mo, 12% on Sn", "0.13 (×2): up, filled, 87% on S, 8% on Sn", "0.27: up, filled, 60% on S, 31% on Mo, 10% on Sn", "0.36: up, filled, 51% on S, 42% on Mo, 7% on Sn", "0.40: up, filled, 50% on S, 42% on Mo, 8% on Sn", "0.84: up, filled, 53% on S, 28% on Mo, 18% on Sn", "1.02: up, filled, 58% on S, 22% on Mo, 20% on Sn", "0.11 (×2): down, filled, 92% on S, 8% on Sn", "0.57: down, filled, 50% on S, 28% on Mo, 22% on Sn", "0.64: down, filled, 69% on S, 21% on Sn, 9% on Mo", "1.01: down, filled, 64% on S, 27% on Sn, 9% on Mo"], "r²SCAN+rVV10 with spin–orbit coupling": ["0.05: filled", "0.13 (×2): filled", "0.15 (×2): filled", "0.33: filled", "0.44: filled", "0.52 (×2): filled", "0.60: filled", "0.89: filled", "0.93: filled", "1.04: filled"]}, "charge_correction_eV": 0.56, "nearest_atoms": ["Sn 0.00 -0.88 -1.36", "Mo 0.00 -0.22 1.17", "Sn 1.70 2.04 0.16", "Sn -1.71 2.05 0.16", "S 1.79 -1.88 1.25", "S -1.79 -1.87 1.25", "S -2.13 0.01 -2.10", "S 2.13 0.02 -2.10", "S 0.00 -3.31 -1.80", "Sn 1.83 -4.11 -0.12", "Sn -1.83 -4.11 -0.12", "S 0.00 3.30 -1.43", "S 1.83 4.25 1.58", "S -1.82 4.25 1.58", "Sn 3.67 -0.95 -0.26", "Sn -3.66 -0.95 -0.26", "S 3.86 0.95 1.41", "S -3.86 0.96 1.41"], "next_states_found": [{"higher_by_eV": {"HSE06": 0.11}, "net_spin_μB": 3, "structure": "One S lies 0.22 Å beyond the sheet's outer plane of atoms, bridging two atoms, with 1 Mo at 2.39 Å and 1 Sn at 2.40 Å. One Mo lies 0.18 Å beyond the sheet's outer plane of atoms, in a hollow, with 3 S at 2.38 (×2) and 2.45 Å and 2 Sn at 2.65 and 3.19 Å. A site of S is empty, and around it Sn–Sn is 3.49 and 3.70 (×2) Å, against 3.66 Å in the perfect sheet. A site of S is empty, and around it Sn–Sn is 3.62, 3.90 and 4.03 Å, against 3.66 Å in the perfect sheet. Those two sites are 3.66 Å apart, in one plane of atoms. Of the host's atoms, these have drawn apart: S–Sn from 2.56 to 3.13 Å, S–Sn from 2.56 to 3.32 Å, S–Sn from 2.56 to 3.39 Å, S–Sn from 2.56 to 3.42 Å and S–Sn from 2.56 to 3.58 Å. The sheet bends by 0.4 Å across the cell."}, {"higher_by_eV": {"HSE06": 0.14}, "net_spin_μB": 1, "structure": "One Sn lies 1.15 Å along the normal and 0.14 Å sideways from a site of Sn, with 3 S at 2.41, 2.45 and 2.47 Å and 1 Mo at 2.65 Å. From it, that site's other neighbours are 2 S at 3.35 and 3.54 Å. One S lies 1.23 Å from the sheet's middle plane, bridging two atoms, with 1 Mo at 2.35 Å and 2 Sn at 2.43 and 2.86 Å. One Mo lies 0.02 Å beyond the sheet's outer plane of atoms, in a hollow, with 3 S at 2.31, 2.35 and 2.47 Å and 2 Sn at 2.65 and 3.17 Å. A site of S is empty, and around it Sn–Sn is 3.84 Å, against 3.66 Å in the perfect sheet. A site of S is empty, and around it Sn–Sn is 3.71, 3.87 and 3.92 Å, against 3.66 Å in the perfect sheet. Of the host's atoms, these have drawn apart: S–Sn from 2.56 to 3.11 Å, S–Sn from 2.56 to 3.50 Å and S–Sn from 2.56 to 3.65 Å. The sheet bends by 0.4 Å across the cell. Its moments are opposed (a broken-symmetry state), so this isn't a true gap between multiplets."}]}], "lowest_neutral_shapes_of_the_search": [{"method": "r²SCAN+rVV10, roughly, in the small cell", "above_the_lowest_eV": 0.0, "net_spin_μB": 2, "structure": "One S lies 0.17 Å beyond the sheet's outer plane of atoms, bridging two atoms, with 1 Mo at 2.35 Å and 2 Sn at 2.46 and 2.85 Å. One Mo lies 0.26 Å beyond the sheet's outer plane of atoms, in a hollow, with 3 S at 2.31, 2.35 and 2.46 Å and 2 Sn at 2.65 and 3.27 Å. A site of S is empty, and around it Sn–Sn is 3.58, 3.65 and 3.69 Å, against 3.66 Å in the perfect sheet. A site of S is empty, and around it Sn–Sn is 3.82 and 3.92 (×2) Å, against 3.66 Å in the perfect sheet. Those two sites are 3.65 Å apart, in one plane of atoms. Of the host's atoms, these have drawn apart: S–Sn from 2.57 to 3.21 Å, S–Sn from 2.57 to 3.33 Å and S–Sn from 2.57 to 3.47 Å. The sheet bends by 0.3 Å across the cell."}, {"method": "r²SCAN+rVV10, roughly, in the small cell", "above_the_lowest_eV": 0.01, "net_spin_μB": 2, "structure": "One S lies 1.45 Å from the sheet's middle plane, bridging two atoms, with 1 Mo at 2.35 Å and 2 Sn at 2.45 and 2.85 Å. One Mo lies 0.19 Å beyond the sheet's outer plane of atoms, in a hollow, with 3 S at 2.31, 2.35 and 2.47 Å and 2 Sn at 2.65 and 3.18 Å. A site of S is empty, and around it Sn–Sn is 3.49, 3.67 and 3.77 Å, against 3.66 Å in the perfect sheet. A site of S is empty, and around it Sn–Sn is 3.90 (×2) and 3.96 Å, against 3.66 Å in the perfect sheet. Those two sites are 3.66 Å apart, in one plane of atoms. Of the host's atoms, these have drawn apart: S–Sn from 2.57 to 3.25 Å, S–Sn from 2.57 to 3.34 Å, S–Sn from 2.57 to 3.54 Å and S–Sn from 2.57 to 3.61 Å. The sheet bends by 0.3 Å across the cell."}, {"method": "r²SCAN+rVV10, roughly, in the small cell", "above_the_lowest_eV": 0.19, "net_spin_μB": 2, "structure": "One Sn lies 1.52 Å along the normal and 0.44 Å sideways from a site of Sn, with 3 S at 2.36, 2.40 and 2.49 Å and 1 Mo at 2.60 Å. From it, that site's other neighbours are 2 S at 3.07 and 3.81 Å. One Mo lies 0.75 Å along the normal and 0.85 Å sideways from a site of Sn, with 3 S at 2.42, 2.48 and 2.57 Å and 3 Sn at 2.60, 2.87 and 3.01 Å. A site of S is empty, and around it Sn–Sn is 3.37 Å, against 3.66 Å in the perfect sheet. Those two sites are 2.57 Å apart. Of the host's atoms, these have drawn apart: S–Sn from 2.57 to 3.21 Å. The sheet bends by 0.2 Å across the cell."}, {"method": "r²SCAN+rVV10, roughly, in the small cell", "above_the_lowest_eV": 0.29, "net_spin_μB": 2, "structure": "One Mo lies 0.09 Å outwards and 1.33 Å sideways from a site of S, with 2 S at 2.36 and 2.39 Å and 3 Sn at 2.63, 3.09 and 3.13 Å. Of the host's atoms, these have drawn apart: S–Sn from 2.57 to 3.16 Å and S–Sn from 2.57 to 3.32 Å. The sheet bends by 0.2 Å across the cell."}], "the_same_neutral_atoms_as_another_defect": {"lower_by_eV": {"HSE06": 1.54, "r²SCAN+rVV10": 1.71}, "method": "HSE06", "net_spin_μB": 2, "structure": "One Mo lies 2.59 Å inwards and 0.07 Å sideways from a site of S, with 3 S at 2.33 (×2) and 2.45 Å and 3 Sn at 2.68 and 2.70 (×2) Å. Of the host's atoms, these have drawn apart: S–Sn from 2.56 to 3.09 Å (×2), S–Sn from 2.56 to 3.22 Å and S–Sn from 2.56 to 3.23 Å."}, "run_times": ["r²SCAN+rVV10 single point in our DFT code (36 atoms): 12 s on 4 vCPUs (AMD EPYC).", "r²SCAN+rVV10 rough relaxations of the search, up to eight in turn, in our DFT code, 24 runs (36 atoms): 67 to 1,286 s each on 4 vCPUs (AMD EPYC 9755).", "relaxations with a learned potential, and not DFT (36 atoms): 7 s on one shared H100.", "r²SCAN+rVV10 single point in our DFT code, 6 runs (108 atoms): 27 to 145 s each on 16 vCPUs (AMD EPYC, AMD EPYC 9755).", "r²SCAN+rVV10 relaxation in our DFT code, 16 runs (108 atoms): 189 to 469 s each on 16 vCPUs (AMD EPYC 9755, Intel Xeon 6975P-C).", "HSE06 single point in our DFT code (108 atoms): 14 s on one H100.", "HSE06 relaxation in our DFT code, 18 runs (108 atoms): 16 to 55 s each on one H100.", "r²SCAN+rVV10 search for a lower electronic state in our DFT code, 6 runs (108 atoms): 244 to 384 s each on 16 vCPUs (AMD EPYC 9755, Intel Xeon 6975P-C, Intel Xeon Platinum 8375C).", "HSE06 search for a lower electronic state in our DFT code, 8 runs (108 atoms): 29 to 49 s each on one H100.", "screened hybrid single point in our DFT code (108 atoms): 26 s on one H200.", "screened hybrid single point with a search for a lower electronic state in our DFT code, 5 runs (108 atoms): 77 to 97 s each on one H100.", "rev-vdW-DF2 single point in our DFT code (108 atoms): 23 s on 16 vCPUs (AMD EPYC).", "rev-vdW-DF2 relaxation with a search for a lower electronic state in our DFT code, 5 runs (108 atoms): 260 to 594 s each on 16 vCPUs (AMD EPYC 9755, Intel Xeon 6975P-C).", "r²SCAN+rVV10 spin–orbit single point in our DFT code (108 atoms): 13 s on one H200.", "r²SCAN+rVV10 spin–orbit single point with a search for a lower electronic state in our DFT code, 4 runs (108 atoms): 26 to 42 s each on one H100."]}